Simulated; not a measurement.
{"formula": "TiCo4Zn3", "space_group": "I4/mmm", "property": "Bader charges", "method": {"name": "r²SCAN, with Bader's analysis of the density", "program": "our DFT code", "known_error": "In our tests on over 100 crystals, our DFT code's and VASP's mean charges of an element differed by 0.01 e in the median, and by about 0.3 e at most, in perchlorates, where our DFT code's match a calculation with all the electrons."}, "notes": ["A Bader charge is not an oxidation state: in a salt it's usually smaller, and in an alloy it also counts how the atoms share the space.", "Our own script averages the atoms' charges, and gives any maximum of the density on a bond between two like atoms of a non-metal or metalloid to those atoms.", "Electrons between the atoms, as in an electride, count as an atom's unless the density has a maximum there.", "The remaining notes are on the crystal's structure and ground state.", "r²SCAN puts the magnetic metals Cr, Fe and Co too low in energy beside many of their compounds, so one that has been made can seem unstable, most of all where that element is among its competing phases.", "r²SCAN can give a metal moments that are too large, or that the real one lacks, and can choose the wrong order."], "caution": "The crystal's structure or ground state is in some doubt; see the notes after the results.", "values": {"mean_charges_e": {"Ti": 1.35, "Co": -0.37, "Zn": 0.04}, "mean_basin_volumes_Å3": {"Ti": 9.4, "Co": 13.0, "Zn": 11.8}}, "structure": {"cell": {"a": 4.116, "c": 11.433}, "sites": [["Ti", "2a", 0, 0, 0], ["Co", "8g", 0, 0.5, 0.1268], ["Zn", "2b", 0, 0, 0.5], ["Zn", "4e", 0, 0, 0.2518]], "relaxed_in": "r²SCAN", "starting_structure": "a calculated one from the Alexandria database"}, "ground_state": {"method": "r²SCAN", "program": "our DFT code", "energy_above_hull_meV_per_atom": 82, "magnetic_order": "antiferromagnetic"}, "notes_on_the_results": {"notes": ["The remaining notes are on the crystal's structure and ground state.", "In its magnetic order, a distortion strains the crystal by up to 2.1%, which is averaged out in the structure that is given."]}, "run_times": {"this_property": ["Our DFT code, r²SCAN single point with Bader charges (16 atoms, 432 k-points, spin-polarised): 8.0 min on 16 vCPUs (Intel Xeon)."]}}